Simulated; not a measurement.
{"formula": "Ni3CoSe6", "space_group": "R3", "property": "a calculation that gave no result", "of": {"calculation": "magnetocrystalline anisotropy", "settings": {"functional": "r2SCAN", "self-consistent": false}}, "method": {"name": "magnetocrystalline anisotropy, for the crystal as relaxed in r²SCAN", "program": "dft"}, "notes": ["The remaining notes are on the crystal's structure and ground state.", "Without a U, r²SCAN can turn an insulating sulfide or selenide with moments into a metal, as r²SCAN did GaV₄S₈ in our tests, though most such metals had no gap in HSE06 either.", "r²SCAN can give a metal moments that are too large, or that the real one lacks, and can choose the wrong order."], "caution": "The crystal's structure or ground state is in some doubt; see the notes after the results.", "structure": {"cell": {"a": 6.119, "c": 15.954}, "sites": [["Ni", "3a", 0, 0, 0], ["Ni", "3a", 0, 0, 0.1949], ["Ni", "3a", 0, 0, 0.4981], ["Co", "3a", 0, 0, 0.6933], ["Se", "9b", 0.0037, 0.698, 0.5974], ["Se", "9b", 0.0245, 0.3553, 0.7624]], "relaxed_in": "r²SCAN", "starting_structure": "a calculated one from the Alexandria database"}, "ground_state": {"method": "r²SCAN", "program": "dft", "energy_above_hull_meV_per_atom": 64, "magnetic_order": "ferromagnetic", "kind_of_order_is_decided_in_this_method": false}, "notes_on_the_results": {"notes": ["The anisotropy is not settled, since the spins' response to spin–orbit coupling comes out unstable. An unstable response may be the method's fault, or the calculated collinear order may be no minimum.", "The remaining notes are on the crystal's structure and ground state.", "The magnetic order is undecided, since the lowest states are too close to rank with confidence."]}, "run_times": {"this_calculation": ["r²SCAN single point with force-theorem magnetic anisotropy, stopped by an error, 3 runs (10 atoms, 6×6×6 k-mesh, spin-polarised): 56 s to 3.0 min each on 16 vCPUs (AMD EPYC), summing to 5.5 min."]}}